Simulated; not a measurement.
{"formula": "NaTa(AsO4)2", "space_group": "C2/m", "property": "band gap", "method": {"name": "HSE06, without phonons or spin–orbit coupling, but for the values that name the coupling", "program": "dft", "known_error": "In our tests on 25 oxides of early transition metals to which it gave 2 to 4 eV, HSE06 missed the measured gap, mostly an edge of absorption, by 0.4 eV on average, and was usually too wide."}, "notes": ["The change that spin–orbit coupling makes to the gap is from HSE06 made self-consistent with it.", "Coordinates of k are in the reciprocal axes of the conventional cell."], "values": {"band_gap_eV": 3.99, "gap_type": "direct", "valence_top_at": "zone-boundary point k = (1, 0, −0.5)", "conduction_bottom_at": "zone-boundary point k = (1, 0, −0.5)", "least_direct_gap_eV": 3.99, "band_gap_with_spin_orbit_eV": 3.97, "least_direct_gap_with_spin_orbit_eV": 3.97}, "structure": {"cell": {"a": 8.45, "b": 5.517, "c": 7.188, "beta": 90.16}, "sites": [["Na", "2a", 0, 0, 0], ["Ta", "2c", 0, 0, 0.5], ["As", "4i", 0.3544, 0, 0.2624], ["O", "4i", 0.225, 0, 0.445], ["O", "4i", 0.2775, 0, 0.0563], ["O", "8j", 0.0291, 0.251, 0.6956]], "relaxed_in": "r²SCAN", "starting_structure": "a calculated one, made by putting other elements into a structure from the Materials Project or the Crystallography Open Database and relaxing it with the learned potential PET-OMat"}, "ground_state": {"method": "r²SCAN", "program": "dft", "energy_above_hull_meV_per_atom": 36, "band_gap_eV": 2.83, "band_gap_with_spin_orbit_eV": 2.81, "magnetic_order": "none"}, "notes_on_the_results": {"notes": ["The valence bands are as high at Γ, to within 0.01 eV."]}, "run_times": {"this_property": ["HSE06 single point with band energies, 2 runs (12 atoms): 8 s (24 k-points, bands at 1 k-point) and 19 s (64 k-points, bands at 3 k-points) on 16 vCPUs (Intel Xeon).", "HSE06+SOC single point with band energies (12 atoms, 24 k-points, bands at 1 k-point): 68 s on 16 vCPUs (Intel Xeon).", "Together these used 25 vCPU-minutes."]}}